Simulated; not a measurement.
{"formula": "Cr2F5", "space_group": "C2/c", "property": "vacancy", "of": {"defect": "Cr vacancy", "site": ["Cr", "4c", 0.25, 0.25, 0], "charge": 0}, "method": {"name": "r²SCAN+U (U = 1 eV on Cr) supercell, relaxed in a fixed cell", "program": "dft", "known_error": ""}, "notes": ["It is in an antiferromagnetic supercell of 84 atoms that repeats every 10.3 Å.", "With a U, the energy of elemental Cr has a shift that is fitted to measured formation enthalpies.", "Only the neutral defect was calculated, though in a crystal with a gap a charged one may cost less.", "An element's sites are numbered in the order in which the structure lists them.", "The remaining notes are on the crystal's structure and ground state.", "In our tests on five chlorides and bromides, the gap in r²SCAN with a U was up to 1.5 eV too narrow. We have tested no fluoride, whose gap may be several eV too narrow.", "r²SCAN+U can choose the wrong magnetic order, or give one to a crystal that really has none."], "caution": "Some of these results are doubtful; see the notes after them.", "values": {"formation_energy_with_its_atom_put_in_its_element_eV": 2.95, "element_as": "Cr's fitted energy", "change_of_net_moment_muB": 6.0}, "structure": {"cell": {"a": 7.809, "b": 7.456, "c": 7.131, "beta": 120.53}, "sites": [["Cr", "4c", 0.25, 0.25, 0], ["Cr", "4d", 0.25, 0.25, 0.5], ["F", "4e", 0, 0.1842, 0.25], ["F", "8f", 0.1326, 0.2232, 0.6787], ["F", "8f", 0.1811, 0.4957, 0.4603]], "relaxed_in": "r²SCAN+U (U = 1 eV on Cr)", "starting_structure": "a measured one from the Crystallography Open Database"}, "ground_state": {"method": "r²SCAN+U", "program": "dft", "energy_above_hull_meV_per_atom": 10, "magnetic_order": "antiferromagnetic"}, "notes_on_the_results": {"notes": ["Of the sites that DFT relaxed, the cheapest is Cr1.", "Relaxing moves the nearest atoms: 4 F by 0.06 to 0.63 Å outwards. The distances that shorten by 0.4 Å or more, to under 3.6 Å, are 2 Cr–F from 2.59 to 1.91 Å, 2 Cr–F from 2.59 to 2.19 Å, 2 Cr–F from 3.28 to 2.85 Å, 2 Cr–F from 4.21 to 3.53 Å, 2 F–F from 3.74 to 2.76 Å, 2 F–F from 3.49 to 2.76 Å and 18 more, which may include new bonds.", "The crystal's gap in r²SCAN+U is 1.18 eV, and the vacancy leaves 2.0 empty states in it, about 0.8 eV above the valence band. Further empty levels lie down to about 0.1 eV under the conduction band, and its filled levels lie up to about 0.2 eV above the valence band.", "If Cr's charge in the crystal is +2, as was assumed, its vacancy leaves two holes. A U can hold them on single atoms, so relaxations were started with them on chosen atoms, and with none chosen. In the lowest, they go mainly to 2 Cr at 3.7 Å from the empty site. The moment within those atoms' spheres is 2.4 μB, against 3.1 in the crystal. Every start ended in that state. No start put a lone hole on a single anion. Other placements may be lower.", "A learned potential (PET-OMat) gave DFT its first guesses, and found no other low minimum by pushing the atoms around this vacancy. Four further starting structures for DFT, on one of the sites, had a new bond between two of the vacancy's anions, or one anion moved into the empty site. Those gave no clearly lower form. Also relaxed: Cr2, 0.43 eV higher (its largest move is Cr's 1.70 Å, its shortest new contact is Cr–F at 1.85 Å and its highest filled level lies about 0.5 eV above the valence band).", "The crystal lies above a mixture that has elemental Cr, so Cr's chemical potential in it may be above the element's, which would raise the energy by as much.", "The remaining notes are on the crystal's structure and ground state.", "The lowest calculated mixture of competing phases rests on the fitted energy of Cr, with which that metal's compounds are usually off by 0.1 eV for each of its atoms, and seldom by over 0.3. Alloys and other metal-rich compounds of Cr are left out in r²SCAN+U, and one of them might lower the mixture.", "In rougher runs, whose k-points may differ, another magnetic order lies only 0.6 meV per Cr above the one that is given, and has a gap in r²SCAN+U that is about 0.4 eV wider."]}, "run_times": {"this_property": ["The learned potential PET-OMat, relaxations of a supercell with a vacancy (83 atoms, 2 defect positions): 2.8 min on 16 vCPUs (Intel Xeon).", "r²SCAN+U relaxation in a fixed cell, 19 runs (8 k-points, spin-polarised): from 1.8 min (84 atoms, 7 steps) to 15 min (83 atoms, 15 steps) on 16 vCPUs, summing to 1.9 h.", "r²SCAN+U single point (28 atoms, 24 k-points, spin-polarised): 57 s on 4 vCPUs (Intel Xeon).", "r²SCAN+U single point, 2 runs (spin-polarised): 23 s (28 atoms, 81 k-points) and 3.0 min (83 atoms, 3×3×3 k-mesh) on 16 vCPUs (Intel Xeon).", "Together these used 32 vCPU-hours.", "Its runs, timed or not, include those on the perfect crystal, but not any shared ones behind its element's energy."]}}